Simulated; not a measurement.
{"formula": "BaCa(BO3)F", "space_group": "Cm", "property": "elastic stiffness", "method": {"name": "r²SCAN, from the stresses under strains of about 1% with the atoms relaxed, at 0 K", "program": "dft", "known_error": "In our tests of r²SCAN on semiconductors and insulators without moments, the bulk modulus was typically 6% from the measured one (167 crystals), and the shear modulus 4%, mostly too high (57)."}, "notes": ["The constants are the independent ones, in Voigt's notation, with x along a and y in the plane of a and b.", "The first three moduli are a polycrystal's, as Hill's means of Reuss's and Voigt's bounds, and they give the sound speeds and the Debye temperature. The hydrostatic bulk modulus is a single crystal's, in the limit of zero pressure. The minimum conductivity is Cahill's estimate of what vibrations alone would carry in the same solid fully disordered, at high temperature, and isn't the crystal's.", "An elastically stable crystal can still have unstable vibrations.", "The remaining notes are on the crystal's structure and ground state.", "The gap in r²SCAN is typically 20 to 30% too narrow, by our tests."], "caution": "Some of these results are doubtful; see the notes after them.", "values": {"bulk_modulus_GPa": 78.0, "shear_modulus_GPa": 24.3, "young_modulus_GPa": 66.0, "poisson_ratio": 0.36, "elastically_stable": true, "elastic_constants_GPa": {"C11": 123, "C12": 55.0, "C13": 49.3, "C22": 154, "C23": 45.5, "C33": 128, "C44": 25.1, "C55": 32.4, "C66": 6.8, "C15": -1.7, "C25": -1.3, "C35": 0.5, "C46": 1.1}, "density_g_per_cm3": 4.13, "hydrostatic_bulk_modulus_GPa": 77.7, "bulk_modulus_bounds_GPa": [77.7, 78.4], "shear_modulus_bounds_GPa": [18.6, 29.9], "universal_anisotropy_index": 3.0, "bulk_over_shear_modulus": 3.21, "young_moduli_along_x_y_z_GPa": [94.3, 124, 104], "linear_compressibilities_along_x_y_z_per_TPa": [4.67, 3.41, 4.8], "longitudinal_sound_speed_km_per_s": 5.17, "transverse_sound_speed_km_per_s": 2.42, "mean_sound_speed_km_per_s": 2.73, "debye_temperature_K": 332, "minimum_lattice_thermal_conductivity_W_per_m_K": 0.93}, "structure": {"cell": {"a": 8.765, "b": 15.895, "c": 4.416, "beta": 90.7}, "sites": [["Ba", "2a", 0, 0, 0], ["Ba", "4b", 0.0787, 0.3493, 0.9376], ["Ca", "2a", 0.3355, 0, 0.4915], ["Ca", "4b", 0.4087, 0.3056, 0.438], ["B", "2a", 0.7094, 0, 0.4642], ["B", "4b", 0.2192, 0.1629, 0.4529], ["O", "2a", 0.5911, 0, 0.6681], ["O", "4b", 0.1203, 0.0951, 0.4675], ["O", "4b", 0.1611, 0.244, 0.4469], ["O", "4b", 0.2696, 0.4252, 0.3634], ["O", "4b", 0.3756, 0.1508, 0.445], ["F", "2a", 0.3102, 0, 0.9904], ["F", "4b", 0.4001, 0.3069, 0.9365]], "relaxed_in": "r²SCAN", "starting_structure": "a calculated one from the Alexandria database"}, "ground_state": {"method": "r²SCAN", "program": "dft", "energy_above_hull_meV_per_atom": 7, "magnetic_order": "none"}, "notes_on_the_results": {"notes": ["The crystal is so anisotropic that its polycrystal's shear modulus, and what follows from that, is only a rough guide."]}, "run_times": {"this_property": ["r²SCAN relaxation in a fixed cell for the elastic constants, 9 runs (21 atoms, 64 k-points): from 21 s (4 steps) to 41 s (5 steps) on 16 vCPUs (AMD EPYC), summing to 4.7 min."]}}